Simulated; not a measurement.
{"material": "monolayer MoSe₂ on Cd(0001)", "family": "contacts to monolayer semiconductors", "design": {"channel": "MoSe2", "contact": "Cd", "face": null}, "system": "monolayer MoSe₂ on Cd(0001)", "channel": "MoSe₂", "contact": "Cd", "contact_structure": "hcp", "contact_face": "(0001)", "method": "One unstrained sheet on a slab of the contact, relaxed in r²SCAN+rVV10 by our DFT code, with 0.1 eV of Gaussian smearing, from a structure that the learned potential PET-MAD had chosen and relaxed. The free sheet's HSE06 band edges, with spin–orbit shifts from r²SCAN in VASP, are placed by the electrostatic potential at the sheet's innermost atoms. The values are the cells' weighted mean.", "check_against_measurements": {"summary": "Against published spectra of 18 monolayers on clean conductors (such as those of Bruix et al.), hole barriers were 0.20 eV off (root mean square, and 0.64 at worst), and the change from one channel to another 0.13 eV off, while three monolayer transistors' electron barriers (Xing et al. and Liu et al.) were 0.16 to 0.63 eV under the calculated ones. The change from one contact to another is much less sure: in those spectra it was 0.23 eV off, no better than predicting no change (0.20), and in devices, mostly of thicker flakes that were calculated as one sheet, it was 0.34 eV off against 0.42, a gain that rests on one laboratory's series, with only 5 of 14 large calculated changes measured at half their size or more. One more measured contact gave no result, as its relaxation didn't settle. A later comparison, with one spectrum each of MoSSe, WSSe, PtTe₂, phosphorene, arsenene and PbI₂ (such as that of Sakano et al.), was worse: their hole barriers were 0.38 eV off (0.73 for phosphorene), and a change of channel 0.41 eV, against 0.73 for predicting none. Beyond those, only the dichalcogenides of Mo and W, PtSe₂, InSe and GaSe were compared. The other properties, the metallic compounds and most of the other contacts weren't.", "properties": {"electron barrier": {"bar": "missed, with an error of 0.23 eV in a change of contact in spectra, against 0.20 for predicting no change, though it met the bar in devices and, over all the spectra, for a change of channel", "least_change_taken_as_resolved": "0.45 eV"}, "hole barrier": {"bar": "missed, with an error of 0.23 eV in a change of contact in spectra, against 0.20 for predicting no change, though it met the bar in devices and, over all the spectra, for a change of channel", "least_change_taken_as_resolved": "0.45 eV"}}, "failed": {"a barrier's change between two contacts, against spectra": "an error in a change of 0.23 eV, against a bar of 0.40 and 0.20 for predicting no change, though it beat that against devices"}}, "limits": "This is an ideal, clean and static contact to an undoped sheet, unlike a metal that is evaporated straight onto one. The free sheet's edges are moved rigidly, which leaves out the contact's screening of the gap and the mixing of their states. Barriers read from transistors can be far lower. Only pure Fe, Co and Ni have spin, and no charge density wave is looked for, though a contact's free top layer can relax into one. The sheet can shift one thin slab's work function by up to about 0.3 eV.", "definitions": "The electron barrier is the sheet's conduction edge less the Fermi level, and the hole barrier the Fermi level less its valence edge. The spacing is between the two facing planes of atoms. The work of separation parts the two without letting either relax.", "free_sheet": {"structure": "2H", "lattice_A": [3.304, 3.304], "ionisation_energy_eV": 5.622, "electron_affinity_eV": 3.817}, "values": {"electron_barrier_eV": 0.37, "hole_barrier_eV": 1.435, "work_function_of_slab_underside_eV": 3.849, "vacuum_level_change_on_adding_sheet_eV": 0.348, "rigid_work_of_separation_J_per_m2": 0.458, "spacing_between_outer_planes_A": 3.242}, "cells": [{"contact_thickness": "4 planes", "contact_strains": [-0.0114, -0.0114], "area_A2": 66.16, "weight": 0.5, "values": {"electron_barrier_eV": 0.411, "hole_barrier_eV": 1.394, "work_function_of_slab_underside_eV": 3.896, "vacuum_level_change_on_adding_sheet_eV": 0.344, "rigid_work_of_separation_J_per_m2": 0.473, "spacing_between_outer_planes_A": 3.259}, "largest_force_eV_per_A": 0.018, "structure_from_learned_potential": {"cell_A": [[-1.652, 8.583, 0.0], [-6.607, -5.722, 0.0], [0.0, 0.0, 29.523]], "symbols": ["Mo", "Se", "Se", "Mo", "Se", "Se", "Mo", "Se", "Se", "Mo", "Se", "Se", "Mo", "Se", "Se", "Mo", "Se", "Se", "Mo", "Se", "Se", "Cd", "Cd", "Cd", "Cd", "Cd", "Cd", "Cd", "Cd", "Cd", "Cd", "Cd", "Cd", "Cd", "Cd", "Cd", "Cd", "Cd", "Cd", "Cd", "Cd", "Cd", "Cd", "Cd", "Cd", "Cd", "Cd", "Cd", "Cd", "Cd", "Cd", "Cd", "Cd", "Cd", "Cd", "Cd", "Cd"], "positions_A": [[-8.243, -2.748, 20.864], [-8.243, -0.842, 22.523], [-8.242, -0.838, 19.211], [-9.897, 0.111, 20.864], [-9.893, 2.018, 22.522], [-9.894, 2.014, 19.209], [-6.592, 0.114, 20.863], [-6.592, 2.018, 22.521], [-6.585, 2.018, 19.21], [-8.243, 2.972, 20.861], [-8.244, 4.877, 22.521], [-8.245, 4.882, 19.21], [-3.284, 0.111, 20.863], [-3.286, 2.017, 22.523], [-3.281, 2.017, 19.21], [-4.937, 2.971, 20.864], [-4.941, 4.878, 22.523], [-4.942, 4.876, 19.21], [-6.592, 5.83, 20.863], [-6.591, 7.74, 22.522], [-6.589, 7.739, 19.214], [-1.104, 5.728, 15.936], [-3.3, 3.826, 15.744], [-0.54, 2.866, 15.931], [-5.511, 1.916, 15.921], [-2.75, 0.972, 15.904], [0.004, 0.01, 15.732], [-4.953, -0.94, 16.027], [-3.851, 6.696, 15.905], [-6.047, 4.78, 15.908], [-6.607, -1.272, 12.892], [-2.202, 2.543, 12.892], [-6.057, -4.133, 12.892], [-4.405, 0.636, 12.892], [-1.652, -0.318, 12.892], [-7.158, 1.59, 12.892], [-3.854, -2.225, 12.892], [-2.753, 5.404, 12.892], [-4.956, 3.497, 12.892], [-1.101, 5.722, 9.96], [-3.304, 3.815, 9.96], [-0.551, 2.861, 9.96], [-5.506, 1.907, 9.96], [-2.753, 0.954, 9.96], [0.0, 0.0, 9.96], [-4.956, -0.954, 9.96], [-3.854, 6.676, 9.96], [-6.057, 4.768, 9.96], [-6.607, -1.272, 7.0], [-2.202, 2.543, 7.0], [-6.057, -4.133, 7.0], [-4.405, 0.636, 7.0], [-1.652, -0.318, 7.0], [-7.158, 1.59, 7.0], [-3.854, -2.225, 7.0], [-2.753, 5.404, 7.0], [-4.956, 3.497, 7.0]]}, "structure_after_dft": {"cell_A": [[-1.652, 8.583, 0.0], [-6.607, -5.722, 0.0], [0.0, 0.0, 29.523]], "symbols": ["Mo", "Se", "Se", "Mo", "Se", "Se", "Mo", "Se", "Se", "Mo", "Se", "Se", "Mo", "Se", "Se", "Mo", "Se", "Se", "Mo", "Se", "Se", "Cd", "Cd", "Cd", "Cd", "Cd", "Cd", "Cd", "Cd", "Cd", "Cd", "Cd", "Cd", "Cd", "Cd", "Cd", "Cd", "Cd", "Cd", "Cd", "Cd", "Cd", "Cd", "Cd", "Cd", "Cd", "Cd", "Cd", "Cd", "Cd", "Cd", "Cd", "Cd", "Cd", "Cd", "Cd", "Cd"], "positions_A": [[-8.241, -2.747, 20.724], [-8.241, -0.84, 22.381], [-8.241, -0.837, 19.062], [-9.894, 0.113, 20.724], [-9.89, 2.02, 22.38], [-9.895, 2.016, 19.059], [-6.589, 0.115, 20.725], [-6.59, 2.022, 22.38], [-6.583, 2.019, 19.06], [-8.241, 2.973, 20.72], [-8.243, 4.879, 22.38], [-8.243, 4.885, 19.06], [-3.282, 0.112, 20.724], [-3.284, 2.019, 22.382], [-3.283, 2.02, 19.061], [-4.936, 2.973, 20.725], [-4.937, 4.88, 22.382], [-4.94, 4.878, 19.061], [-6.59, 5.832, 20.725], [-6.588, 7.742, 22.38], [-6.589, 7.74, 19.069], [-1.104, 5.72, 15.821], [-3.303, 3.814, 15.75], [-0.545, 2.859, 15.817], [-5.51, 1.904, 15.809], [-2.753, 0.957, 15.787], [0.0, -0.001, 15.698], [-4.955, -0.952, 15.952], [-3.856, 6.68, 15.788], [-6.054, 4.768, 15.797], [-6.607, -1.272, 12.934], [-2.202, 2.543, 12.934], [-6.057, -4.133, 12.934], [-4.405, 0.636, 12.934], [-1.652, -0.318, 12.934], [-7.158, 1.59, 12.934], [-3.854, -2.225, 12.934], [-2.753, 5.404, 12.934], [-4.956, 3.497, 12.934], [-1.101, 5.722, 10.087], [-3.304, 3.815, 10.087], [-0.551, 2.861, 10.087], [-5.506, 1.907, 10.087], [-2.753, 0.954, 10.087], [0.0, 0.0, 10.087], [-4.956, -0.954, 10.087], [-3.854, 6.676, 10.087], [-6.057, 4.768, 10.087], [-6.607, -1.272, 7.258], [-2.202, 2.543, 7.258], [-6.057, -4.133, 7.258], [-4.405, 0.636, 7.258], [-1.652, -0.318, 7.258], [-7.158, 1.59, 7.258], [-3.854, -2.225, 7.258], [-2.753, 5.404, 7.258], [-4.956, 3.497, 7.258]]}}, {"contact_thickness": "5 planes", "contact_strains": [-0.0114, -0.0114], "area_A2": 66.16, "weight": 0.5, "values": {"electron_barrier_eV": 0.329, "hole_barrier_eV": 1.476, "work_function_of_slab_underside_eV": 3.802, "vacuum_level_change_on_adding_sheet_eV": 0.351, "rigid_work_of_separation_J_per_m2": 0.443, "spacing_between_outer_planes_A": 3.224}, "largest_force_eV_per_A": 0.018, "structure_from_learned_potential": {"cell_A": [[-1.652, 8.583, 0.0], [-6.607, -5.722, 0.0], [0.0, 0.0, 32.499]], "symbols": ["Mo", "Se", "Se", "Mo", "Se", "Se", "Mo", "Se", "Se", "Mo", "Se", "Se", "Mo", "Se", "Se", "Mo", "Se", "Se", "Mo", "Se", "Se", "Cd", "Cd", "Cd", "Cd", "Cd", "Cd", "Cd", "Cd", "Cd", "Cd", "Cd", "Cd", "Cd", "Cd", "Cd", "Cd", "Cd", "Cd", "Cd", "Cd", "Cd", "Cd", "Cd", "Cd", "Cd", "Cd", "Cd", "Cd", "Cd", "Cd", "Cd", "Cd", "Cd", "Cd", "Cd", "Cd", "Cd", "Cd", "Cd", "Cd", "Cd", "Cd", "Cd", "Cd", "Cd"], "positions_A": [[-8.247, -2.785, 23.84], [-8.247, -0.879, 25.499], [-8.246, -0.875, 22.187], [-9.9, 0.073, 23.839], [-9.896, 1.98, 25.497], [-9.898, 1.976, 22.185], [-6.595, 0.076, 23.84], [-6.596, 1.982, 25.498], [-6.588, 1.981, 22.186], [-8.246, 2.934, 23.836], [-8.248, 4.839, 25.498], [-8.248, 4.845, 22.186], [-3.287, 0.074, 23.84], [-3.289, 1.98, 25.5], [-3.285, 1.979, 22.186], [-4.94, 2.934, 23.84], [-4.944, 4.84, 25.5], [-4.946, 4.838, 22.187], [-6.596, 5.793, 23.84], [-6.594, 7.702, 25.498], [-6.593, 7.702, 22.191], [-1.104, 5.724, 18.92], [-3.3, 3.823, 18.715], [-0.539, 2.863, 18.915], [-5.511, 1.913, 18.911], [-2.75, 0.97, 18.9], [0.004, 0.007, 18.714], [-4.953, -0.944, 18.995], [-3.85, 6.694, 18.901], [-6.046, 4.776, 18.899], [-6.607, -1.272, 15.88], [-2.202, 2.543, 15.88], [-6.057, -4.133, 15.88], [-4.405, 0.636, 15.88], [-1.652, -0.318, 15.88], [-7.158, 1.59, 15.88], [-3.854, -2.225, 15.88], [-2.753, 5.404, 15.88], [-4.956, 3.497, 15.88], [-1.101, 5.722, 12.927], [-3.304, 3.815, 12.927], [-0.551, 2.861, 12.927], [-5.506, 1.907, 12.927], [-2.753, 0.954, 12.927], [0.0, 0.0, 12.927], [-4.956, -0.954, 12.927], [-3.854, 6.676, 12.927], [-6.057, 4.768, 12.927], [-6.607, -1.272, 9.968], [-2.202, 2.543, 9.968], [-6.057, -4.133, 9.968], [-4.405, 0.636, 9.968], [-1.652, -0.318, 9.968], [-7.158, 1.59, 9.968], [-3.854, -2.225, 9.968], [-2.753, 5.404, 9.968], [-4.956, 3.497, 9.968], [-1.101, 5.722, 7.0], [-3.304, 3.815, 7.0], [-0.551, 2.861, 7.0], [-5.506, 1.907, 7.0], [-2.753, 0.954, 7.0], [0.0, 0.0, 7.0], [-4.956, -0.954, 7.0], [-3.854, 6.676, 7.0], [-6.057, 4.768, 7.0]]}, "structure_after_dft": {"cell_A": [[-1.652, 8.583, 0.0], [-6.607, -5.722, 0.0], [0.0, 0.0, 32.499]], "symbols": ["Mo", "Se", "Se", "Mo", "Se", "Se", "Mo", "Se", "Se", "Mo", "Se", "Se", "Mo", "Se", "Se", "Mo", "Se", "Se", "Mo", "Se", "Se", "Cd", "Cd", "Cd", "Cd", "Cd", "Cd", "Cd", "Cd", "Cd", "Cd", "Cd", "Cd", "Cd", "Cd", "Cd", "Cd", "Cd", "Cd", "Cd", "Cd", "Cd", "Cd", "Cd", "Cd", "Cd", "Cd", "Cd", "Cd", "Cd", "Cd", "Cd", "Cd", "Cd", "Cd", "Cd", "Cd", "Cd", "Cd", "Cd", "Cd", "Cd", "Cd", "Cd", "Cd", "Cd"], "positions_A": [[-8.243, -2.782, 23.62], [-8.244, -0.875, 25.278], [-8.244, -0.872, 21.957], [-9.897, 0.076, 23.62], [-9.892, 1.983, 25.277], [-9.898, 1.979, 21.955], [-6.592, 0.079, 23.621], [-6.592, 1.986, 25.277], [-6.584, 1.983, 21.956], [-8.243, 2.937, 23.615], [-8.245, 4.843, 25.277], [-8.246, 4.85, 21.956], [-3.284, 0.076, 23.62], [-3.286, 1.983, 25.279], [-3.284, 1.983, 21.957], [-4.937, 2.936, 23.621], [-4.94, 4.844, 25.279], [-4.943, 4.841, 21.957], [-6.593, 5.795, 23.621], [-6.591, 7.706, 25.278], [-6.591, 7.704, 21.967], [-1.104, 5.719, 18.75], [-3.303, 3.815, 18.673], [-0.544, 2.859, 18.748], [-5.511, 1.905, 18.744], [-2.753, 0.959, 18.724], [0.001, -0.0, 18.615], [-4.954, -0.952, 18.895], [-3.855, 6.683, 18.727], [-6.052, 4.769, 18.731], [-6.607, -1.272, 15.856], [-2.202, 2.543, 15.856], [-6.057, -4.133, 15.856], [-4.405, 0.636, 15.856], [-1.652, -0.318, 15.856], [-7.158, 1.59, 15.856], [-3.854, -2.225, 15.856], [-2.753, 5.404, 15.856], [-4.956, 3.497, 15.856], [-1.101, 5.722, 13.022], [-3.304, 3.815, 13.022], [-0.551, 2.861, 13.022], [-5.506, 1.907, 13.022], [-2.753, 0.954, 13.022], [0.0, 0.0, 13.022], [-4.956, -0.954, 13.022], [-3.854, 6.676, 13.022], [-6.057, 4.768, 13.022], [-6.607, -1.272, 10.201], [-2.202, 2.543, 10.201], [-6.057, -4.133, 10.201], [-4.405, 0.636, 10.201], [-1.652, -0.318, 10.201], [-7.158, 1.59, 10.201], [-3.854, -2.225, 10.201], [-2.753, 5.404, 10.201], [-4.956, 3.497, 10.201], [-1.101, 5.722, 7.366], [-3.304, 3.815, 7.366], [-0.551, 2.861, 7.366], [-5.506, 1.907, 7.366], [-2.753, 0.954, 7.366], [0.0, 0.0, 7.366], [-4.956, -0.954, 7.366], [-3.854, 6.676, 7.366], [-6.057, 4.768, 7.366]]}}], "run_times": ["starting structure from the learned potential PET-MAD, 2 runs (57 to 66 atoms): 24 to 27 s each on 16 vCPUs (Intel Xeon).", "r²SCAN+rVV10 relaxation in our DFT code, 2 runs (57 to 66 atoms): 512 to 1,278 s each on 16 vCPUs (AMD EPYC).", "r²SCAN+rVV10 single point in our DFT code, 2 runs (57 to 66 atoms): 220 to 385 s each on 16 vCPUs (AMD EPYC, Intel Xeon).", "r²SCAN+rVV10 single points on the whole and its two parts in our DFT code (57 atoms): 374 s on 16 vCPUs (AMD EPYC).", "r²SCAN+rVV10 single points on the whole and its two parts in our DFT code (66 atoms): 299 s on 16 vCPUs (AMD EPYC)."]}